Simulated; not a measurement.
{"formula": "SrSc2O4", "space_group": "Pnma", "property": "Seebeck coefficient against doping and temperature", "of": {"carriers": "holes"}, "method": {"name": "Boltzmann equation at a constant relaxation time, on HSE06's bands with spin–orbit coupling, as our own script fitted them to its levels and r²SCAN's", "program": "Our DFT code and BoltzTraP2 26.3.1", "known_error": "In our only tests with gaps over 1 eV in r²SCAN, on three oxides and TiCoSb, whose gaps reach 2.2 eV, it fell short of all 14 measured coefficients, typically by a third. Our checks add no k-points between the lines that a note describes, so a value can occasionally be off by several times what they show, above all where many bands cross near an edge, as in a supercell."}, "notes": ["Each mass is that of one parabolic band with as many holes and the same conductivity or Seebeck coefficient.", "The values without an axis are for grains of all orientations side by side.", "While one sign of carrier conducts, the coefficient depends on how the relaxation time changes with energy, and not on its length. The second set of values has scattering in proportion to the density of states, which in doped crystals missed measurements by more, nearly always falling short, and sometimes had the wrong sign.", "Doping only moves the Fermi level in the static crystal's bands, which is crude at 10²¹ per cm³. Phonon drag and polarons are left out, and whether the crystal can be so doped or so heated isn't calculated.", "The remaining notes are on the crystal's structure and ground state.", "The gap in r²SCAN is typically 20 to 30% too narrow, by our tests."], "caution": "Some of these results are doubtful; see the notes after them.", "values": {"net_doping_per_cm3": [1e+18, 1e+19, 1e+20, 1e+21], "seebeck_coefficient_microvolt_per_K": {"300 K": [666, 469, 276, 105], "600 K": [755, 556, 359, 171], "900 K": [801, 603, 405, 212]}, "seebeck_coefficient_with_scattering_by_density_of_states_microvolt_per_K": {"300 K": [591, 394, 208, 67], "600 K": [695, 497, 301, 121], "900 K": [749, 550, 353, 164]}, "seebeck_coefficient_by_axis_microvolt_per_K": {"a": {"300 K": [625, 427, 237, 86], "600 K": [719, 521, 324, 140], "900 K": [763, 564, 367, 172]}, "b": {"300 K": [712, 514, 316, 130], "600 K": [796, 597, 399, 207], "900 K": [840, 642, 444, 248]}, "c": {"300 K": [688, 489, 293, 100], "600 K": [749, 551, 353, 156], "900 K": [787, 589, 390, 194]}}, "conductivity_over_relaxation_time_1e18_per_ohm_m_s": {"300 K": [0.013, 0.13, 1.2, 11], "600 K": [0.01, 0.1, 1.0, 9.5], "900 K": [0.0087, 0.087, 0.86, 8.0]}, "conductivity_over_relaxation_time_by_axis_1e18_per_ohm_m_s": {"a": {"300 K": [0.016, 0.16, 1.5, 9.8], "600 K": [0.0098, 0.098, 0.95, 7.7], "900 K": [0.0068, 0.068, 0.67, 5.7]}, "b": {"300 K": [0.0087, 0.088, 0.91, 11], "600 K": [0.01, 0.1, 1.0, 10], "900 K": [0.01, 0.1, 1.0, 10]}, "c": {"300 K": [0.013, 0.13, 1.3, 14], "600 K": [0.012, 0.12, 1.1, 10], "900 K": [0.0091, 0.091, 0.9, 8.2]}}, "fermi_level_below_the_valence_band_top_eV": {"300 K": [-0.13, -0.07, -0.01, 0.08], "600 K": [-0.33, -0.21, -0.09, 0.05], "900 K": [-0.55, -0.37, -0.19, 0.01]}, "conductivity_mass_in_electron_masses": {"300 K": [2.2, 2.2, 2.3, 2.5], "600 K": [2.7, 2.7, 2.7, 3.0], "900 K": [3.2, 3.2, 3.3, 3.5]}, "seebeck_mass_in_electron_masses": {"300 K": [3.8, 3.8, 3.9, 3.8], "600 K": [3.8, 3.8, 3.8, 3.7], "900 K": [3.6, 3.6, 3.6, 3.5]}, "highest_power_factor_over_relaxation_time_1e10_W_per_m_K2_s": {"300 K": 14, "600 K": 28, "900 K": 36}, "doping_at_that_power_factor_per_cm3": {"300 K": 5e+20, "600 K": 1e+21, "900 K": 1e+21}, "seebeck_coefficient_at_that_power_factor_microvolt_per_K": {"300 K": 151, "600 K": 171, "900 K": 212}, "gap_of_these_bands_eV": 5.15}, "structure": {"cell": {"a": 9.696, "b": 3.186, "c": 11.295}, "sites": [["Sr", "4c", 0.2447, 0.25, 0.1537], ["Sc", "4c", 0.0697, 0.25, 0.39], ["Sc", "4c", 0.0787, 0.25, 0.8939], ["O", "4c", 0.0745, 0.25, 0.5737], ["O", "4c", 0.2925, 0.25, 0.8403], ["O", "4c", 0.3835, 0.25, 0.5205], ["O", "4c", 0.4782, 0.25, 0.2834]], "relaxed_in": "r²SCAN", "starting_structure": "a calculated one from the Alexandria database"}, "ground_state": {"method": "r²SCAN", "program": "our DFT code", "energy_above_hull_meV_per_atom": 0, "magnetic_order": "none"}, "notes_on_the_results": {"notes": ["The bands are r²SCAN's, corrected by a fit to HSE06's own levels at 38 k-points. Near the edges the fit misses a point that is left out of it by about 3 meV, on average.", "The bands have a gap of 5.15 eV, against a gap of 4.01 eV in r²SCAN with spin–orbit coupling.", "Within 0.3 eV of their top, the valence bands have maxima at Γ (one valley), at Γ (one valley, 0.04 eV lower), at the zone-boundary point k = (0.5, 0, 0) (one valley, 0.05 eV lower), at Γ (one valley, 0.08 eV lower) and further off at other points. Here k is in the reciprocal axes of the conventional cell. Valleys with a barrier of under 15 meV between them count as one. Where two bands cross, the interpolation can make the crossing look like a valley.", "The sums count the calculated bands' states within 1.2 eV of the band edges, with BoltzTraP2's limit on the Fermi function's argument (fd._FD_XMAX) set to 60. For the second set, our script finds the mean squared velocity at each energy in bins of 0.005 meV, on up to eight randomly shifted k-meshes.", "BoltzTraP2 interpolated the bands from 495 k-points that symmetry leaves distinct, and misses further points near the edges by about 1 meV. The crystal's lattice planes lie up to 11.3 Å apart, so each k-point near a band edge was put on a line of 16 across the zone, at right angles to those planes. As a check, the sums were repeated with lines of half as many, and with a Fourier series that is smoother from one line to the next, each time with other random shifts. That changes the given tables of Seebeck coefficients and conductivities by 2% or less, with a coefficient's size taken as at least 86 μV/K and at most 500.", "The highest power factor is sought among the dopings of 10¹⁷ to 10²¹ per cm³ that give the coefficient the carriers' own sign, and leave the Fermi level within 0.5 eV of the gap. At 600 and 900 K it is still rising at one of those limits.", "The remaining notes are on the crystal's structure and ground state.", "Only estimates put some other structures of this formula higher, so one may still be lower. They rest partly on a stored DFT result in ABINIT's r²SCAN, shifted by a fit to the scale of our DFT code's r²SCAN, and partly on a structure that a learned potential relaxed, and DFT didn't."]}, "run_times": {"this_property": ["Our DFT code, r²SCAN+SOC single point with band energies, 4 runs (28 atoms, 24 k-points): from 20 s (bands at 8 k-points) to 82 s (bands at 59 k-points) on 16 vCPUs (AMD EPYC), summing to 3.1 min.", "Gaussian-process model of a hybrid's correction to the bands, 3 runs: 2 s each on 4 vCPUs (AMD EPYC), summing to 6 s.", "Our DFT code, HSE06+SOC single point with band energies, 4 runs (28 atoms, 12 k-points, light settings): from 81 s (bands at 6 k-points) to 1.8 min (bands at 9 k-points) on 32 vCPUs (AMD EPYC), summing to 6.3 min.", "Our DFT code, r²SCAN+SOC single point with band energies, 6 runs (28 atoms, 24 k-points): from 67 s to 4.3 min (both of those: bands at 63 k-points) on 16 vCPUs (Intel Xeon), summing to 16 min.", "BoltzTraP2, band interpolation and Boltzmann transport, 3 runs (28 atoms, 28 bands): from 30 s (264 irreducible k-points) to 46 s (495 irreducible k-points) on 4 vCPUs (AMD EPYC), summing to 1.8 min.", "BoltzTraP2, band interpolation and search for valleys (28 atoms, 28 bands, 125 irreducible k-points): 3 s on 4 vCPUs (AMD EPYC).", "Together these used 8.6 vCPU-hours."]}}